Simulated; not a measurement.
{"formula": "CoIr3", "space_group": "P6_3/mmc", "property": "magnetic ground state among collinear orders", "method": {"name": "r²SCAN", "program": "dft", "known_error": "On metals of V to Ni other than oxides and halides in our tests, it told rightly whether a magnet has a net moment or is an antiferromagnet in 82 of 96, made strong magnets' net moments 14% too large on average, and gave moments to 13 of 22 that have no magnetic order. Its competing phases and elements may have used any of our builds. Put on one zero, their energies agreed within 0.13 meV per atom in nine of ten, but about one magnetic run in fifty ended in another state."}, "notes": ["The moments are spins alone, and a site's is that within a sphere whose radius is about 0.4 of its atom's shortest bond.", "The values with spin–orbit coupling rest on a further run, with no atom moved and the spins started along c. All the others leave it out.", "Moments that are too large can reverse the polarisation's sign, as they do in iron.", "r²SCAN puts the magnetic metals Cr, Fe and Co too low in energy beside many of their compounds, so one that has been made can seem unstable, most of all where that element is among its competing phases.", "In our tests r²SCAN made most magnetic metals' net moments too large, a few by over half. A weak moment can be several times too large, and even a large one may not be real."], "caution": "Some of these results are doubtful; see the notes after them.", "structure": {"cell": {"a": 5.386, "c": 4.324}, "sites": [["Co", "2c", "1/3", "2/3", 0.25], ["Ir", "6h", 0.8311, 0.6622, 0.25]], "relaxed_in": "r²SCAN", "starting_structure": "a calculated one from the Alexandria database"}, "values": {"magnetic_order": "ferromagnetic", "kind_of_order_is_decided_in_this_method": true, "net_moment_μB_per_formula_unit": 3.42, "magnetisation_T": 0.73, "site_moments_μB": {"Co": 2.16, "Ir": 0.47}, "spin_polarisation_at_fermi_level_percent": -14, "with_spin_orbit": {"sizes_of_spin_moments_μB": {"Co": 2.14, "Ir": 0.48}, "net_spin_moment_μB_per_formula_unit": 3.44}, "without_it_on_the_same_k_points": {"sizes_of_spin_moments_μB": {"Co": 2.17, "Ir": 0.52}, "net_spin_moment_μB_per_formula_unit": 3.59}, "list_of_orders": [{"order": "parallel spins", "energy_meV_per_magnetic_atom": 0}, {"order": "spins opposed in 1/3 of the Co–Co pairs at 3.79 Å, 2/3 at 5.39 Å and all at 6.58 Å", "energy_meV_per_magnetic_atom": 57}, {"order": "spins opposed in 1/3 of the Co–Co pairs at 3.79 Å, 2/3 at 5.39 Å and 2/3 at 6.58 Å", "energy_meV_per_magnetic_atom": 73}, {"order": "spins opposed in 2/3 of the Co–Co pairs at 3.79 Å, 2/3 at 5.39 Å and none at 6.58 Å", "energy_meV_per_magnetic_atom": 91}, {"order": "spins opposed in all of the Co–Co pairs at 3.79 Å, none at 5.39 Å and all at 6.58 Å", "energy_meV_per_magnetic_atom": 127}]}, "ground_state": {"method": "r²SCAN", "program": "dft", "energy_above_hull_meV_per_atom": 46}, "notes_on_the_results": {"notes": ["By their coarse meshes of k-points, the list's energies can be several meV off.", "The polarisation is averaged over about 0.1 eV, and is negative since it favours the minority spin.", "Another structure of this formula, one built by analogy with a form of NiIr₃, in space group I4/mmm, lies 43 meV per atom below the crystal.", "This is the lowest state found from nine collinear starts. The list's distances and energies, per Co, are from rougher runs with fewer k-points, on the structure relaxed from parallel spins. With the two compared states relaxed and with the full k-points, the best other state lies 58 meV per Co higher. The list leaves out further states, from +94 up."]}}